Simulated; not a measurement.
{"formula": "BaCu2Al3", "space_group": "Cmcm", "property": "Bader charges", "method": {"name": "r²SCAN, with Bader's analysis of the density", "program": "our DFT code", "known_error": "In our tests on over 100 crystals, our DFT code's and VASP's mean charges of an element differed by 0.01 e in the median, and by about 0.3 e at most, in perchlorates, where our DFT code's match a calculation with all the electrons."}, "notes": ["Sites are numbered by element in the order of the structure's list, and are given only where an element's atoms differ by 0.05 e or more.", "A Bader charge is not an oxidation state: in a salt it's usually smaller, and in an alloy it also counts how the atoms share the space.", "Our own script averages the atoms' charges, and gives any maximum of the density on a bond between two like atoms of a non-metal or metalloid to those atoms.", "Electrons between the atoms, as in an electride, count as an atom's unless the density has a maximum there."], "structure": {"cell": {"a": 10.898, "b": 8.097, "c": 5.183}, "sites": [["Ba", "4c", 0, 0.1479, 0.25], ["Cu", "8e", 0.3027, 0, 0], ["Al", "4c", 0, 0.5739, 0.25], ["Al", "8g", 0.202, 0.7709, 0.25]], "relaxed_in": "r²SCAN", "starting_structure": "a calculated one from the Open Quantum Materials Database"}, "values": {"mean_charges_e": {"Ba": 1.06, "Cu": -1.39, "Al": 0.57}, "charges_of_unlike_sites_e": {"Al1": 0.46, "Al2": 0.63}, "mean_basin_volumes_Å3": {"Ba": 26.2, "Cu": 20.8, "Al": 15.5}}, "ground_state": {"method": "r²SCAN", "program": "our DFT code", "energy_above_hull_meV_per_atom": 0, "magnetic_order": "none"}, "run_times": {"this_property": ["Our DFT code, r²SCAN single point with Bader charges (12 atoms, 360 k-points): 44 s on 4 vCPUs (AMD EPYC)."]}}